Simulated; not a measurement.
{"formula": "MgZnS2", "space_group": "P3m1", "property": "relaxed structure and formation energy", "method": {"name": "r²SCAN", "program": "dft", "known_error": "On compounds other than oxides and halides in our tests, it missed measured formation enthalpies by 0.06 eV per atom and volumes by 1.6% on average. Its competing phases and elements may have used any of our builds. Put on one zero, their energies agreed within 0.13 meV per atom in nine of ten, but about one magnetic run in fifty ended in another state."}, "notes": ["A learned potential took the relaxation's first steps, and DFT finished it. No distortion of lower symmetry was looked for, except any that an order of spins or orbitals brings, so the crystal may be unstable against one.", "The hull is built from a list of measured and predicted phases of these elements, in the same method. Most of those were relaxed by a learned potential and then loosely by DFT, which in a few left the potential's cell as it was.", "A label such as S1 counts that element's sites, in the structure's order.", "The formation energy is relative to hcp Mg, hcp Zn and orthorhombic S₈.", "The gap in r²SCAN is typically 20 to 30% too narrow, by our tests."], "caution": "Some of these results are doubtful; see the notes after them.", "values": {"formation_energy_eV_per_atom": -1.297, "energy_above_hull_meV_per_atom": 32, "cohesive_energy_eV_per_atom": 3.57, "band_gap_eV": 3.05, "gap_is_direct": true, "least_direct_gap_eV": 3.05, "density_g_per_cm3": 3.02, "volume_Å3_per_atom": 21.13, "magnetic_order": "none", "dimensions_of_bonding": 3, "is_polar": true, "nearest_neighbours_Å": {"Zn–S": 2.34, "Mg–S": 2.41}, "neighbours": {"Mg": "4 S (3 at 2.41 and 1 at 2.46 Å) [MgS₄ tetrahedron]", "Zn": "4 S (1 at 2.34 and 3 at 2.38 Å) [ZnS₄ tetrahedron]", "S1": "3 Zn at 2.38 Å and 1 Mg at 2.46 Å", "S2": "1 Zn at 2.34 Å and 3 Mg at 2.41 Å"}, "shortest_distances_of_other_pairs_Å": {"Mg–Zn": 3.9, "Mg–Mg": 3.91, "Zn–Zn": 3.91}, "lowest_mixture_of_other_formulas": [{"formula": "MgS", "space_group": "Fm-3m", "share_of_atoms": 0.5, "formation_energy_eV_per_atom": -1.677, "structure_is_from": "the Materials Project"}, {"formula": "ZnS", "space_group": "F-43m", "share_of_atoms": 0.5, "formation_energy_eV_per_atom": -0.982, "structure_is_from": "the Materials Project"}], "energy_above_that_mixture_meV_per_atom": 32}, "structure": {"cell": {"a": 3.91, "c": 6.384}, "sites": [["Mg", "1a", 0, 0, 0], ["Zn", "1b", "1/3", "2/3", 0.498], ["S", "1a", 0, 0, 0.6145], ["S", "1b", "1/3", "2/3", 0.132]], "relaxed_in": "r²SCAN", "before_relaxation": {"source": "a calculated one from the Open Quantum Materials Database", "space_group": "P3m1", "cell": {"a": 3.934, "c": 6.407}, "sites": [["Mg", "1a", 0, 0, 0], ["Zn", "1b", "1/3", "2/3", 0.4963], ["S", "1a", 0, 0, 0.6147], ["S", "1b", "1/3", "2/3", 0.1289]]}}, "notes_on_the_results": {"notes": ["Through its 4 S, Mg shares corners with 6 Mg (Mg–S–Mg 108°) and 6 Zn. Through its 4 S, Zn shares corners with 6 Mg and 6 Zn (Zn–S–Zn 111°).", "Another structure of this formula, one from the Materials Project in space group P-4m2, lies 1 meV per atom below the crystal, which counts as a tie, and has nearly the same volume.", "No moments survive from a start with parallel spins.", "The band gap is direct, at Γ."]}, "run_times": {"relaxation_and_ground_state": ["The learned potential PET-MAD, first guess at the structure, which DFT may not use (4 atoms): 16 s on 4 vCPUs (AMD EPYC).", "r²SCAN single point, 2 runs (4 atoms): 7 s (144 k-points, spin-polarised) and 9 s (450 k-points) on 4 vCPUs (AMD EPYC).", "r²SCAN relaxation (4 atoms, 144 k-points, 4 steps): 7 s on 4 vCPUs (AMD EPYC).", "r²SCAN single point with band energies, 2 runs (4 atoms, 144 k-points): 6 s (bands at 3 k-points) and 9 s (bands at 99 k-points) on 4 vCPUs (AMD EPYC).", "Together these used 3.6 vCPU-minutes."]}}